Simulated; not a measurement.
{"formula": "HoAsO4", "space_group": "I4_1/amd", "property": "point defect", "of": {"defect": "Ce on Ho's site"}, "method": {"name": "HSE06 supercell at one k-point, with the atoms held where r²SCAN left them after a search in PBEsol, and corrected for its size", "program": "VASP 6.6.1, with our DFT code for the band gap and the permittivities, and pydefect 0.10.1 for the correction", "known_error": "Levels of a 4f shell weren't checked against measurement, but in r²SCAN Eu's lay 1.1 and 2.9 eV nearer the valence band, in two crystals, than an empirical model of spectra puts them."}, "notes": ["Charges from +1 to −3 were calculated, in a supercell of 72 atoms whose images lie 9.9 Å apart. There, at one mean-value k-point, away from Γ, VASP relaxed 21 defect structures with PBEsol, and then, with r²SCAN, the best at each charge that the defect held. A relaxation stops, often at its first step in the second functional, once it is predicted to gain under 4 meV more in the first or 8 meV in the second, and that gain is counted. One that runs out of steps may have up to 50 meV left. The size correction (after Kumagai and Oba) uses a static permittivity of 8.8 to 10.1 by axis.", "Where Ce has a partly filled d or f shell, its levels are less sure, since its structures and spins come from semilocal functionals, and a hybrid too can misplace such a shell. Spin–orbit coupling is left out, though it is strong in the f shell of Ce.", "Only the nearest neighbours are listed, so longer bonds may be left out.", "The remaining notes are on the crystal's structure and ground state.", "Ho is calculated as trivalent, with its 4f electrons held in the core, so their moment and levels are left out. Its PAW file is pslibrary's, regenerated with an added f projector that was set by agreement with VASP.", "The gap in r²SCAN is usually too narrow, but the 4f levels that are left out, above all Pr's and Tb's, can really lie inside a wide gap, and make the real one narrower still."], "caution": "Some of these results are doubtful; see the notes after them.", "values": {"host_band_gap_eV": 6.07, "stable_charges": [1, 0, -2], "transition_levels": [{"charges": "+1/0", "above_valence_band_eV": 2.69, "below_conduction_band_eV": 3.38}, {"charges": "0/-2", "above_valence_band_eV": 5.54, "below_conduction_band_eV": 0.54}]}, "structure": {"origin_choice": 2, "cell": {"a": 7.027, "c": 6.264}, "sites": [["Ho", "4a", 0, 0.75, 0.125], ["As", "4b", 0, 0.25, 0.375], ["O", "16h", 0, 0.068, 0.1995]], "relaxed_in": "r²SCAN", "starting_structure": "a calculated one from the Materials Project"}, "ground_state": {"method": "r²SCAN", "program": "our DFT code", "energy_above_hull_meV_per_atom": 0, "magnetic_order_without_4f_moments": "none"}, "notes_on_the_results": {"notes": ["VASP then ran HSE06 on five of the defect's structures and on the perfect cell, with the atoms held. Those are the states that were stable in r²SCAN or might become so, with any other spin that lay lowest in PBEsol but that neither of the two could hold, and the hybrid hasn't tested any other charge. The valence-band top is the perfect cell's highest level, moved by r²SCAN's step from its k-point to the true top, and the gap of 6.1 eV is HSE06's by our DFT code. The 4f electrons of Ho are held in the core, so any band edge, level or trapping that they would bring is left out.", "As the Fermi level rises through the gap, the defect's charge goes from +1 to 0, then −2. (+1/0) lies 2.69 eV above the valence-band top and 3.38 eV below the conduction-band bottom. (0/−2) lies 5.54 eV above the valence-band top and 0.54 eV below the conduction-band bottom. It takes more than one electron at once (negative U), and there the charge −1 lies 0.49 eV higher.", "Counting from the valence-band top, the study from r²SCAN's energies, in the same gap, has (+1/0) at 3.22 eV; (0/−2) at 5.40 eV; (−2/−3) at 5.99 eV.", "At a charge of +1, it has 8 O at 2.28 to 2.42 Å, where Ho had 8 O at 2.28 to 2.40 Å. At a charge of 0, with one unpaired electron and 99% of the atoms' spin on one Ce, it has 8 O at 2.36 to 2.50 Å, where Ho had 8 O at 2.28 to 2.40 Å. At a charge of −2, with one unpaired electron and 98% of the atoms' spin on one Ce, it has 8 O at 2.15 to 2.54 Å, where Ho had 8 O at 2.28 to 2.40 Å, and one O atom has moved 0.9 Å off its site.", "In the study in r²SCAN, the last electron at a charge of −2 is bound hardly more deeply, if at all, than one that traps itself in the perfect crystal, which gains 0.77 eV with its self-interaction avoided. So it may belong or pass to the host, and that charge may not be stable. HSE06 often makes so wide a gap too narrow, by a few tenths of an eV or, in the widest, by over 2 eV, so levels may lie further from one edge or both than is given, and one just inside the true gap may be missed.", "The remaining notes are on the crystal's structure and ground state.", "Only estimates put some other structures of this formula higher, so one may still be lower. They rest partly on a stored DFT result in our DFT code's r²SCAN+rVV10, shifted by a fit to the scale of our DFT code's r²SCAN, and partly on a structure that a learned potential relaxed, and DFT didn't."]}, "run_times": {"this_property": ["Our DFT code, r²SCAN single point (12 atoms, 4×4×4 k-mesh): 6 s on 4 vCPUs (AMD EPYC).", "Our DFT code, HSE06 single point with band energies (12 atoms, 32 k-points, bands at 2 k-points): 26 s on 16 vCPUs (AMD EPYC).", "Our DFT code, r²SCAN single point with band energies (12 atoms, 5×5×5 k-mesh, bands at 4 k-points): 6 s on 4 vCPUs (AMD EPYC).", "Our DFT code, r²SCAN DFPT Γ-point phonons, permittivity and Born charges with their ground state (12 atoms, 4×4×4 k-mesh, 4×4×4 k-mesh for the field's response in a reduced basis, 8×8×8 k-mesh for the sum of the electric susceptibility): 3.0 min on 16 vCPUs (AMD EPYC).", "pydefect, finite-size charge corrections, 27 runs: 2 to 3 s each on 4 vCPUs (AMD EPYC), summing to 57 s.", "Its runs, timed or not, include those on the perfect crystal, and the semilocal search for the defect's structures."]}}